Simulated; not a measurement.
{"material": "amorphous SiO₂/largely crystalline HfO₂ with an oxide layer of 50% Cs and 50% Te", "family": "dipole layers between amorphous silica and largely crystalline hafnia", "design": {"dopant": "Te", "codopant": "Cs", "share": 50}, "added_cations_1e14_per_cm2": {"Cs": 3.63, "Te": 3.63}, "method": "Learned potentials made this structure. NEP89 quenched the two films, and PET-MAD relaxed them, and then, with every mass set to 25 u, melted the middle of the stack at 5000 K, held it at 3200 K for 4.5 ps, cooled it to 1400 K in 9 ps and then to 100 K, and relaxed it. r²SCAN at 500 eV (PAW, Γ point, dipole correction) then relaxed it for up to 12 steps, towards 0.12 eV/Å. Atoms tagged 0 stayed where the potentials put them, and those tagged 2 moved as one body. The undoped stacks' and crystalline oxides' values were calculated beforehand in the DFT code, with the same PAW files. A threshold shift is the vacuum step of a blank, which is the same stack with a layer of HfO₂, less this stack's.", "check_against_measurements": "This method missed its check: for six elements, differences between mean shifts were 0.32 V off, where 0.25 was allowed and predicting no change gives 0.44. That supports a large change's direction, and not its size. The other quantities are unchecked. No measured shift was compared for Cs. No measured shift was compared for Te.", "limits": "There is no silicon channel, gate metal or fixed charge, and the layer was put at the interface by hand. The potentials have no explicit long-range electrostatics. PET-MAD's energies favour large dipoles more than r²SCAN's do, so it probably exaggerates differences between layers. The slab's free faces can set its gap. The melt's height is fixed by an assumed volume for each oxide, which the added thickness mostly repeats.", "note": "This is one small glass. Its step scatters from glass to glass by 0.6 to 1.2 V, depending on the layer, so only the mean of many is a prediction. A state's shares are as the DFT code divides it among the atoms, and another division would give other shares.", "zero_of_the_shifts": "The blank only adds HfO₂ to HfO₂, which should shift nothing, yet its vacuum step lies 0.26 ± 0.05 V from that of the stack with no layer, for an unknown cause. So the zero of these shifts is unsure by about that much, and those from the blank were mostly more negative than the measured ones.", "threshold_shift_of_all_cells_V": {"mean": -1.445, "standard_error": 0.093, "cells": 127, "mean_from_the_stack_with_no_layer": -1.183}, "r2SCAN": {"vacuum_step_hafnia_less_silica_eV": -0.431, "slab_gap_eV": 3.098, "highest_filled_state_shares": {"O": 0.95, "Si": 0.0, "Hf": 0.05, "Cs": 0.0, "Te": 0.0}, "lowest_empty_state_shares": {"O": 0.42, "Si": 0.0, "Hf": 0.05, "Cs": 0.06, "Te": 0.47}, "threshold_shift_V": -0.952, "largest_force_left_eV_per_angstrom": 0.145, "dopants": {"Cs": {"effective_coordination_number": 5.97, "oxygen_bond_angstrom": 3.078, "share_of_its_oxygens_on_Si": 0.39, "share_of_its_oxygens_on_Hf": 0.43}, "Te": {"effective_coordination_number": 2.9, "oxygen_bond_angstrom": 1.879, "share_of_its_oxygens_on_Si": 0.09, "share_of_its_oxygens_on_Hf": 0.55}}, "Si_O_Si_bridges": 48, "oxygens_on_one_Si": 1, "O_O_bonds": 0}, "structure_from_the_learned_potentials": {"cell_angstrom": [10.5, 10.5, 30.0], "elements": "O O O O O O O O Si O Si O O O Si O Si O O Si O Si O O Si Si Si O O O Si O O O Si O Si O O O Si O O O O O O O O Si Si Si Si O Si O O O O Si O O Si O Si O Si O O O Si Si Hf O O Hf Hf O O O O Hf O O O O O Hf O Hf O O O O Hf O O Hf O Hf O Hf O O O O O O Hf O O O O Hf Hf Hf O Hf O O Hf O O O Hf O Hf O O O Hf Hf O O Hf O Hf O O O Hf O Hf O Cs O Cs O O O O Cs O O Te O Cs O O Te Te Te", "tags": "001010101101101100101000000111100101010101101000101000101111001110101011212122221212212111121121211212122211222212112122112122122122112111121211111111111111111111", "positions_angstrom": [[5.346, 7.885, 5.386], [6.791, 5.822, 5.786], [7.575, 10.062, 10.197], [0.037, 2.566, 6.602], [6.133, 7.734, 14.25], [3.437, 4.273, 8.02], [8.795, 5.388, 12.082], [1.665, 0.792, 5.633], [3.531, 8.89, 11.123], [7.1, 2.06, 9.981], [1.586, 2.216, 6.396], [9.288, 7.956, 10.039], [10.351, 9.702, 11.36], [2.336, 8.826, 7.132], [7.943, 0.852, 9.31], [1.739, 3.32, 9.868], [7.77, 0.373, 6.234], [4.191, 5.452, 5.762], [7.329, 4.944, 9.918], [1.474, 7.513, 7.608], [6.157, 5.974, 12.168], [8.383, 5.905, 6.056], [7.542, 0.557, 7.83], [5.347, 9.317, 7.582], [9.937, 8.491, 5.846], [5.214, 8.133, 8.697], [2.143, 9.734, 5.771], [0.727, 4.274, 12.003], [4.611, 8.208, 12.155], [3.969, 8.392, 9.648], [9.801, 0.712, 11.189], [5.153, 6.782, 7.781], [8.458, 3.424, 7.921], [2.926, 2.449, 12.048], [2.932, 2.97, 8.835], [3.639, 0.025, 11.204], [5.375, 6.476, 6.184], [7.35, 8.246, 11.966], [8.534, 5.994, 7.681], [1.999, 8.572, 11.425], [9.028, 3.075, 6.423], [7.069, 3.526, 12.205], [9.881, 4.908, 9.727], [8.937, 9.77, 5.935], [0.374, 6.781, 11.58], [9.098, 7.178, 5.309], [3.725, 9.862, 5.33], [1.899, 6.135, 6.829], [9.526, 1.089, 9.621], [8.52, 4.809, 8.791], [6.036, 7.557, 12.631], [2.922, 4.879, 6.59], [5.168, 9.394, 5.953], [10.449, 7.977, 7.3], [7.807, 8.478, 10.405], [0.84, 8.941, 5.066], [6.593, 7.863, 9.515], [0.489, 1.706, 11.699], [8.438, 1.218, 12.066], [1.478, 2.955, 11.415], [6.382, 10.398, 5.52], [2.355, 1.893, 7.782], [0.472, 8.149, 10.627], [4.102, 2.259, 9.748], [7.061, 2.03, 11.604], [8.192, 1.866, 5.726], [4.092, 1.568, 11.233], [2.261, 3.598, 5.798], [1.311, 7.566, 9.248], [8.988, 4.465, 5.571], [10.206, 5.358, 11.262], [7.304, 4.996, 11.558], [3.931, 2.37, 24.508], [9.735, 9.364, 19.316], [2.642, 4.123, 24.878], [5.567, 7.605, 19.415], [1.266, 4.122, 23.408], [0.144, 9.372, 23.112], [7.923, 5.865, 22.918], [7.918, 9.367, 22.917], [5.733, 7.607, 17.224], [3.928, 9.37, 24.509], [5.27, 4.156, 17.342], [5.397, 5.871, 23.111], [5.082, 7.62, 24.929], [6.772, 4.127, 21.258], [2.67, 9.37, 22.926], [5.522, 4.134, 19.566], [1.53, 7.62, 21.219], [0.289, 4.117, 19.75], [0.818, 0.259, 17.393], [7.888, 7.619, 24.87], [6.783, 0.636, 21.211], [4.303, 5.89, 19.206], [1.265, 7.623, 23.41], [9.593, 5.784, 19.205], [2.637, 0.62, 24.88], [3.093, 9.356, 20.861], [1.768, 9.261, 19.285], [3.934, 5.87, 24.506], [9.293, 7.565, 21.006], [6.517, 4.122, 23.403], [4.106, 0.612, 21.034], [10.328, 7.623, 24.933], [5.084, 4.121, 24.931], [2.64, 7.623, 24.882], [6.848, 2.442, 19.282], [1.542, 4.121, 21.319], [9.176, 9.37, 24.501], [2.674, 5.874, 22.925], [0.146, 2.372, 23.112], [5.392, 9.372, 23.113], [4.054, 4.132, 21.023], [9.178, 2.371, 24.502], [5.555, 0.635, 19.48], [0.266, 0.716, 19.558], [5.08, 0.621, 24.933], [2.976, 2.357, 20.8], [7.886, 0.623, 24.866], [10.327, 0.621, 24.93], [0.245, 7.489, 19.576], [4.386, 9.381, 19.197], [7.889, 4.123, 24.879], [6.776, 7.608, 21.184], [6.51, 0.622, 23.401], [7.92, 2.379, 22.918], [8.215, 9.364, 20.779], [0.149, 5.873, 23.117], [10.331, 4.12, 24.932], [1.536, 0.575, 21.186], [1.263, 0.622, 23.408], [9.178, 5.869, 24.504], [9.304, 0.664, 20.996], [1.569, 2.444, 19.346], [6.512, 7.622, 23.4], [3.837, 10.31, 15.36], [2.968, 5.891, 20.793], [4.119, 7.616, 21.002], [3.032, 5.246, 15.785], [2.672, 2.368, 22.926], [8.137, 5.855, 20.777], [5.394, 2.372, 23.113], [8.155, 2.373, 20.794], [9.307, 4.104, 21.104], [8.068, 3.34, 16.749], [5.724, 0.756, 17.336], [1.473, 10.495, 13.858], [5.544, 1.53, 11.992], [9.604, 2.416, 19.172], [6.912, 9.384, 19.26], [0.659, 7.876, 17.377], [8.258, 9.234, 16.676], [1.565, 5.782, 19.331], [4.336, 2.359, 19.257], [3.359, 4.11, 17.176], [6.82, 5.815, 19.266], [0.377, 6.115, 14.776], [7.817, 6.168, 15.898], [3.366, 2.389, 16.186], [4.889, 1.25, 15.729], [1.948, 9.26, 17.377], [5.996, 6.422, 15.776]]}, "structure_after_r2SCAN": {"cell_angstrom": [10.5, 10.5, 30.0], "elements": "O O O O O O O O Si O Si O O O Si O Si O O Si O Si O O Si Si Si O O O Si O O O Si O Si O O O Si O O O O O O O O Si Si Si Si O Si O O O O Si O O Si O Si O Si O O O Si Si Hf O O Hf Hf O O O O Hf O O O O O Hf O Hf O O O O Hf O O Hf O Hf O Hf O O O O O O Hf O O O O Hf Hf Hf O Hf O O Hf O O O Hf O Hf O O O Hf Hf O O Hf O Hf O O O Hf O Hf O Cs O Cs O O O O Cs O O Te O Cs O O Te Te Te", "tags": "001010101101101100101000000111100101010101101000101000101111001110101011212122221212212111121121211212122211222212112122112122122122112111121211111111111111111111", "positions_angstrom": [[5.346, 7.885, 5.386], [6.791, 5.822, 5.786], [7.588, 10.036, 10.203], [0.037, 2.566, 6.602], [6.134, 7.454, 14.201], [3.437, 4.273, 8.02], [8.772, 5.376, 12.042], [1.665, 0.792, 5.633], [3.531, 8.883, 11.121], [7.099, 2.027, 9.974], [1.586, 2.216, 6.396], [9.286, 7.926, 10.051], [10.346, 9.677, 11.347], [2.336, 8.826, 7.132], [7.948, 0.824, 9.312], [1.73, 3.307, 9.857], [7.77, 0.373, 6.234], [4.191, 5.452, 5.762], [7.313, 4.908, 9.881], [1.474, 7.513, 7.608], [6.106, 5.924, 12.037], [8.383, 5.905, 6.056], [7.542, 0.557, 7.83], [5.347, 9.317, 7.582], [9.937, 8.491, 5.846], [5.214, 8.133, 8.697], [2.143, 9.734, 5.771], [0.697, 4.235, 11.982], [4.628, 8.206, 12.136], [3.968, 8.399, 9.64], [9.806, 0.686, 11.186], [5.153, 6.782, 7.781], [8.458, 3.424, 7.921], [2.917, 2.442, 12.035], [2.932, 2.97, 8.835], [3.629, 0.017, 11.21], [5.375, 6.476, 6.184], [7.347, 8.203, 11.972], [8.534, 5.994, 7.681], [2.001, 8.556, 11.411], [9.028, 3.075, 6.423], [7.071, 3.5, 12.171], [9.881, 4.898, 9.714], [8.937, 9.77, 5.935], [0.384, 6.751, 11.572], [9.098, 7.178, 5.309], [3.725, 9.862, 5.33], [1.899, 6.135, 6.829], [9.526, 1.07, 9.621], [8.52, 4.809, 8.791], [6.021, 7.476, 12.577], [2.922, 4.879, 6.59], [5.168, 9.394, 5.953], [10.449, 7.977, 7.3], [7.808, 8.45, 10.414], [0.84, 8.941, 5.066], [6.589, 7.858, 9.514], [0.49, 1.68, 11.693], [8.436, 1.194, 12.071], [1.474, 2.93, 11.401], [6.382, 10.398, 5.52], [2.355, 1.893, 7.782], [0.481, 8.122, 10.632], [4.101, 2.254, 9.743], [7.053, 2.001, 11.591], [8.192, 1.866, 5.726], [4.079, 1.561, 11.227], [2.261, 3.598, 5.798], [1.305, 7.558, 9.24], [8.988, 4.465, 5.571], [10.197, 5.344, 11.251], [7.293, 4.96, 11.512], [4.088, 1.525, 24.134], [9.862, 8.526, 18.953], [2.799, 3.278, 24.504], [5.696, 6.769, 19.09], [1.423, 3.277, 23.034], [0.3, 8.527, 22.738], [8.08, 5.02, 22.544], [8.075, 8.522, 22.543], [5.844, 6.844, 16.942], [4.085, 8.525, 24.135], [5.417, 3.368, 16.946], [5.554, 5.026, 22.736], [5.239, 6.775, 24.555], [6.921, 3.28, 20.87], [2.826, 8.525, 22.552], [5.654, 3.302, 19.196], [1.68, 6.785, 20.83], [0.427, 3.268, 19.382], [0.963, -0.586, 16.975], [8.044, 6.774, 24.496], [6.937, -0.198, 20.833], [4.438, 5.054, 18.849], [1.422, 6.778, 23.036], [9.724, 4.94, 18.82], [2.794, -0.225, 24.506], [3.23, 8.526, 20.496], [1.892, 8.487, 18.919], [4.09, 5.025, 24.132], [9.437, 6.719, 20.635], [6.674, 3.276, 23.029], [4.256, -0.218, 20.668], [10.485, 6.778, 24.559], [5.241, 3.276, 24.557], [2.796, 6.778, 24.508], [6.979, 1.596, 18.894], [1.694, 3.273, 20.936], [9.333, 8.525, 24.127], [2.83, 5.029, 22.551], [0.303, 1.527, 22.738], [5.549, 8.527, 22.739], [4.204, 3.288, 20.65], [9.335, 1.526, 24.128], [5.687, -0.206, 19.124], [0.405, -0.128, 19.202], [5.236, -0.224, 24.559], [3.114, 1.519, 20.423], [8.043, -0.222, 24.492], [10.483, -0.224, 24.556], [0.378, 6.646, 19.217], [4.506, 8.546, 18.839], [8.046, 3.278, 24.505], [6.93, 6.766, 20.819], [6.666, -0.223, 23.027], [8.077, 1.534, 22.544], [8.359, 8.528, 20.411], [0.306, 5.028, 22.743], [10.488, 3.274, 24.558], [1.685, -0.26, 20.818], [1.42, -0.223, 23.034], [9.335, 5.024, 24.13], [9.458, -0.167, 20.628], [1.705, 1.594, 18.967], [6.669, 6.777, 23.026], [3.796, 9.38, 15.113], [3.105, 5.048, 20.417], [4.256, 6.782, 20.649], [3.135, 4.326, 15.369], [2.828, 1.523, 22.552], [8.282, 5.01, 20.402], [5.551, 1.527, 22.739], [8.294, 1.534, 20.41], [9.457, 3.263, 20.734], [8.167, 2.66, 16.418], [5.836, -0.132, 16.957], [1.44, 10.46, 13.924], [5.536, 1.509, 11.978], [9.734, 1.577, 18.79], [7.044, 8.55, 18.905], [0.787, 7.05, 17.058], [8.398, 8.475, 16.329], [1.7, 4.933, 18.953], [4.464, 1.522, 18.867], [3.543, 3.181, 16.72], [6.959, 4.979, 18.897], [0.334, 5.301, 14.82], [7.768, 5.45, 15.398], [3.689, 1.534, 15.627], [5.054, 0.179, 15.303], [2.088, 8.415, 17.024], [5.98, 5.832, 15.393]]}, "run_times": ["melt and quench of 2 cells with the learned potential PET-MAD, 64 runs (162 atoms): 2,031 to 5,428 s each on 4 vCPUs (AMD EPYC, Intel Xeon).", "r²SCAN relaxation, 127 runs (162 atoms): 138 to 1,164 s each on 16 vCPUs (AMD EPYC, Intel Xeon).", "HSE06 single point, 4 runs (162 atoms): 661 to 1,314 s each on 16 vCPUs (AMD EPYC, Intel Xeon)."]}